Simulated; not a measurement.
{"step": "H in the O vacancy → the vacancy + H on a nearby anion, in a cell of charge +1", "site": "a vacancy of O", "place": "1.8 Å into the amorphous La₂O₃ from interface 1, amorphous La₂O₃ under amorphous SiO₂", "stack": "amorphous La₂O₃ on amorphous SiO₂", "series": ["the reactions of one O vacancy (at O45, a vacancy of O) in a stack of amorphous La₂O₃ on amorphous SiO₂, by the reagent", "the step H in the O vacancy → the vacancy + H on a nearby anion, in a cell of charge +1, at the O vacancy of amorphous La₂O₃ in a stack of amorphous La₂O₃ on amorphous SiO₂, by its depth at interface 1, amorphous La₂O₃ under amorphous SiO₂"], "model": "The clean cell has 195 atoms and is 11.0 × 11.0 Å in the plane. It repeats 13 Å of amorphous La₂O₃ and 13 Å of amorphous SiO₂, with no vacuum. The periodic stack has 13 Å of amorphous La₂O₃ and 13 Å of amorphous SiO₂, with two abrupt interfaces and no hydrogen. Both glasses were melted and quenched together, with walls to keep their cations from mixing, on the learned potential NEP89, and then annealed on the learned potential PET-MAD, while a restraint kept the layers from polarising along the normal. This one was chosen from 8 that r²SCAN relaxed, by their energies, gaps, built-in fields and odd coordinations. r²SCAN aged it by keeping whichever of 280 local disturbances lowered it, and relaxed its atoms and its period at a fixed area. It is one model of many possible local structures.", "method": "Plane-wave PAW DFT in our DFT code, with waves that fade out about a cutoff of 510 eV and end at 561, the one k-point (¼, ¼, ¼) and 0.01 eV of Gaussian smearing. A model of springs sketched routes for this step, with its possible partners and the sides from which they meet. A learned potential followed those, and proposed 4 routes. The meta-GGA r²SCAN took a single point at each one's top, and relaxed the ends of each, with all atoms free in a fixed lattice. It ran a climbing-image nudged elastic band of five inner images on 2 of them, and the one with about the lowest top is given, with a preference for the named bonds and for low ends. The screened hybrid HSE06 then relaxed that route's ends and band again. The values in the double range-separated hybrid HISS are single points on HSE06's structures. A charge's periodic images are removed by this study's own solution of Komsa and Pasquarello's model for layered dielectrics. A band edge is the bulk's in the same functional, lined up by the potential in its layer. Every functional's start, top and end were solved with a search for lower electronic states. This is one step at one site of one model, and another mechanism can be lower. The energies have no vibrations, tunnelling or temperature.", "known_errors": "Against 10 measured activation energies of H₂'s reaction with dangling bonds and of the H's loss, with zero-point terms, HSE06 was 0.35 eV off on average (16% of their size). That missed our marks, but beat predicting no change between like cases. The others' mean misses were: HISS 0.36 eV (17%), r²SCAN 0.39 eV (18%). At the Si and Ge of a channel, its barriers counted from H₂ in the gas were on average 0.33 eV too low (21%), and its energies to free an H atom 0.48 eV too high (18%). Some of the measured barriers count from H₂ dissolved in the oxide, which could move that first error by 0.1 eV (6%) either way. Those are all in Si, SiGe, SiC or SiO₂, and no other material's, passivant's or step's energy was checked. In 162 cases drawn at random, a wider search from another seed found a top over 0.1 eV lower in r²SCAN for 11, by up to 1.05 eV (65% of its barrier). In 124 cases, VASP's r²SCAN barrier on the same structures differed by 0.01 eV on average (0.9%).", "notes": ["The two paths differ in whether La24–O62 changes, so some of the functionals' spread may come from that.", "In r²SCAN the end is lower with more unpaired spins than the path had, and has that state's energy, without a relaxation of its own."], "conventions": "The reaction energy is the end's less the start's. Each is this route's own local minimum, with the reactants or the products side by side, and their lowest form can lie well under it. Atoms keep their numbers in the clean stack, but for added ones and the site's own H, which follow those, and z runs across the layers. Each near atom is given in one periodic image, so a bond may cross the cell's edge. An IAO charge is an atom's charge in our DFT code's intrinsic atomic orbitals. This thin cell's gap is wider than the bulk's, so it can hold a carrier on atoms that it would leave in a thick layer.", "bonds_in_HSE06": {"broken": ["La24–O62", "La24–H196", "La34–O126", "La36–H196"], "formed": ["La20–H196", "La34–O62", "O126–H196"]}, "barrier_eV": {"HSE06": 2.49, "HISS": 2.65, "r²SCAN": 2.47}, "reverse_barrier_eV": {"HSE06": 0.42, "HISS": 0.52, "r²SCAN": 0.3}, "reaction_energy_eV": {"HSE06": 2.07, "HISS": 2.14, "r²SCAN": 2.17}, "agreement_of_the_functionals": {"spread_of_the_barrier": "0.18 eV, or 7% of HSE06's barrier", "all_give_the_reaction_energy_one_sign": true}, "paths": {"HSE06": {"distance_along_it_angstrom": [0.0, 0.87, 1.73, 2.77, 3.82, 4.67, 5.6], "uncorrected_energy_eV": [0.0, 0.07, 0.32, 2.51, 2.39, 2.22, 2.08], "lengths_angstrom": {"La20–H196": [5.17, 5.24, 5.0, 4.34, 3.49, 2.98, 2.52], "La24–O62": [2.59, 3.02, 3.46, 3.53, 3.52, 3.44, 3.32], "La24–H196": [2.62, 2.55, 2.92, 3.61, 4.14, 4.57, 4.92], "La31–H196": [2.91, 2.9, 2.65, 2.4, 2.44, 2.56, 2.71], "La34–O62": [3.49, 2.95, 2.67, 2.55, 2.46, 2.4, 2.42], "La34–O126": [2.5, 2.52, 2.58, 2.53, 3.04, 3.53, 3.53], "La34–H196": [2.7, 2.73, 2.62, 2.43, 2.52, 2.68, 2.72], "La36–H196": [2.46, 2.44, 2.47, 3.03, 3.61, 4.08, 4.74], "O126–H196": [2.95, 2.9, 2.48, 1.19, 1.01, 0.99, 0.99]}}, "r²SCAN": {"distance_along_it_angstrom": [0.0, 1.02, 1.84, 2.84, 3.7, 4.66, 5.48], "uncorrected_energy_eV": [0.0, 0.03, 0.41, 2.48, 2.42, 2.3, 2.18], "lengths_angstrom": {"La20–H196": [5.18, 5.24, 4.75, 4.07, 3.4, 2.93, 2.52], "La24–H196": [2.61, 2.56, 3.1, 3.73, 4.18, 4.63, 4.9], "La31–H196": [2.91, 2.9, 2.61, 2.42, 2.46, 2.57, 2.69], "La34–O62": [3.3, 2.76, 2.65, 2.56, 2.48, 2.45, 2.47], "La34–O126": [2.54, 2.55, 2.69, 2.61, 3.1, 3.57, 3.54], "La34–H196": [2.69, 2.71, 2.56, 2.42, 2.53, 2.69, 2.72], "La36–H196": [2.45, 2.43, 2.53, 3.16, 3.68, 4.16, 4.72], "O126–H196": [2.93, 2.88, 2.4, 1.16, 1.02, 0.99, 1.0]}}}, "hydrogen's_vibrations_in_r²SCAN": {"moving_atoms_with_all_others_held": ["H196"], "harmonic_modes_per_cm": {"start": [623, 779, 929], "top": ["479i", 875, 1358], "end": [928, 988, 2976]}, "zero_point_energy_to_add_eV": {"barrier": {"H": -0.006, "D": -0.004}, "reverse_barrier": {"H": -0.165, "D": -0.117}, "reaction_energy": {"H": 0.159, "D": 0.112}}}, "rates": {"about": "Estimates as (kT/h) exp(−barrier/kT), with any zero-point term above, and with no entropy or tunnelling. They are for atoms that already lie as at that end, so the supply of a reactant isn't in them. A barrier under 0.15 eV has none, nor has a path with no top between its ends, or an end that is held or that lies over a dip. The isotope ratio is from the harmonic partition functions of the modes above. An error of 0.1 eV is a factor of 18 at 125 °C, and of 6 at 400 °C.", "forward at 125 °C": {"log10_per_second": {"HSE06": -18.5, "HISS": -20.5, "r²SCAN": -18.3}, "spread_in_decades": 2.2, "rate_over_that_with_D_for_every_moving_H": 1.2}, "forward at 400 °C": {"log10_per_second": {"HSE06": -5.5, "HISS": -6.6, "r²SCAN": -5.3}, "spread_in_decades": 1.3, "rate_over_that_with_D_for_every_moving_H": 1.3}, "reverse at 125 °C": {"log10_per_second": {"HSE06": 9.7, "HISS": 8.4}, "spread_in_decades": 1.3, "rate_over_that_with_D_for_every_moving_H": 4.2}, "reverse at 400 °C": {"log10_per_second": {"HSE06": 11.2, "HISS": 10.5}, "spread_in_decades": 0.7, "rate_over_that_with_D_for_every_moving_H": 2.4}}, "electrons_in_HSE06": {"gap of amorphous La₂O₃, eV": 4.72, "start": {"iao_charges": {"H196": -0.34, "La36": 1.2, "La24": 1.16, "La34": 1.15, "La31": 1.19, "O126": -0.73}, "localised orbitals over the valence edge of amorphous La₂O₃": [{"eV": 5.13, "spin": "both", "filling": 0.0, "largest_shares": {"H196": 0.08, "La36": 0.07, "La18": 0.05, "La34": 0.05}}]}, "top": {"iao_charges": {"H196": 0.12, "La36": 1.04, "La24": 1.04, "La34": 1.07, "La31": 1.08, "O126": -0.76}, "localised orbitals over the valence edge of amorphous La₂O₃": [{"eV": 3.18, "spin": "both", "filling": 1.0, "largest_shares": {"H196": 0.38, "O126": 0.13, "La36": 0.12, "La24": 0.09}}, {"eV": 5.03, "spin": "both", "filling": 0.0, "largest_shares": {"La3": 0.07, "H196": 0.06, "La21": 0.06, "La24": 0.05}}]}, "end": {"iao_charges": {"H196": 0.34, "La36": 0.99, "La24": 1.03, "La34": 0.98, "La31": 1.1, "O126": -0.74}, "localised orbitals over the valence edge of amorphous La₂O₃": [{"eV": 3.62, "spin": "both", "filling": 1.0, "largest_shares": {"La36": 0.22, "La34": 0.15, "La24": 0.14, "La31": 0.08}}, {"eV": 5.3, "spin": "both", "filling": 0.0, "largest_shares": {"La36": 0.12, "La24": 0.08, "La1": 0.04, "La34": 0.03}}]}}, "ends_in_HSE06": {"start": [{"atom": "H196", "bonds_angstrom": {"La36": 2.462, "La24": 2.617, "La34": 2.701}, "bond_angles_degrees": [108.9, 116.9, 128.8]}, {"atom": "La36", "bonds_angstrom": {"O151": 2.352, "O157": 2.384, "O70": 2.409, "H196": 2.462, "O181": 2.539, "O54": 2.56, "O60": 2.693}}, {"atom": "La24", "bonds_angstrom": {"O131": 2.294, "O48": 2.394, "O142": 2.42, "O62": 2.592, "H196": 2.617, "O187": 2.665, "O181": 3.027}}, {"atom": "La34", "bonds_angstrom": {"O89": 2.208, "O190": 2.292, "O126": 2.504, "O64": 2.558, "O63": 2.567, "H196": 2.701}}, {"atom": "La31", "bonds_angstrom": {"O142": 2.379, "O85": 2.442, "O70": 2.469, "O126": 2.486, "O158": 2.54}}, {"atom": "O126", "bonds_angstrom": {"La1": 2.257, "La31": 2.486, "La34": 2.504, "La20": 2.766}, "bond_angles_degrees": [92.3, 101.6, 102.6, 103.9, 115.4, 141.0]}], "end": [{"atom": "H196", "bonds_angstrom": {"O126": 0.989, "La20": 2.519}, "bond_angles_degrees": [91.7]}, {"atom": "La36", "bonds_angstrom": {"O157": 2.375, "O151": 2.381, "O181": 2.536, "O70": 2.541, "O54": 2.608, "O60": 2.687}}, {"atom": "La24", "bonds_angstrom": {"O48": 2.249, "O131": 2.288, "O142": 2.428, "O187": 2.691, "O181": 2.898}}, {"atom": "La34", "bonds_angstrom": {"O190": 2.303, "O89": 2.313, "O62": 2.417, "O63": 2.454, "O64": 2.924}}, {"atom": "La31", "bonds_angstrom": {"O85": 2.389, "O142": 2.4, "O70": 2.442, "O126": 2.55, "O158": 2.69}}, {"atom": "O126", "bonds_angstrom": {"H196": 0.989, "La1": 2.35, "La31": 2.55}, "bond_angles_degrees": [88.3, 100.9, 117.5]}]}, "near_atoms_in_HSE06_angstrom": {"start": {"H196": [-0.93, -0.66, 0.56], "O126": [1.07, 1.08, -0.74], "La31": [0.87, -1.22, -1.65], "La34": [-1.03, 2.02, 0.25], "O70": [1.94, -1.44, 0.56], "La1": [2.35, 0.83, 1.1], "La36": [0.29, -1.97, 2.24], "O64": [0.91, 2.58, 1.82], "O142": [-1.13, -2.51, -1.64], "La24": [-3.03, -2.02, -0.22], "O89": [-1.2, 2.16, -1.95], "O157": [1.68, -0.34, 3.3], "O63": [-2.43, 1.66, 2.37], "O158": [1.21, 0.19, -3.74], "O62": [-4.07, 0.35, -0.16], "O181": [-2.05, -2.9, 2.51], "La20": [0.84, 2.65, -3.0], "O54": [0.14, -4.18, 0.96], "O190": [-1.32, 4.3, 0.32], "La3": [-2.67, 1.5, -3.56], "Si107": [0.75, 3.48, 3.13], "O85": [2.23, -3.04, -2.57], "O167": [4.45, 1.8, 0.78], "Si102": [-1.95, 2.13, 3.83], "O38": [-0.67, 3.14, 3.84], "O88": [3.35, 2.31, -2.97], "La15": [-4.74, 0.71, 1.99]}, "top, those over 0.1 Å from the start": {"H196": [0.0, 0.0, 0.0], "O126": [0.65, 0.78, -0.61], "La31": [0.9, -1.46, -1.68], "La34": [-1.43, 1.95, 0.22], "O70": [2.09, -1.49, 0.54], "O142": [-1.05, -2.75, -1.75], "La24": [-2.76, -2.32, -0.19], "O89": [-1.14, 2.84, -1.96], "O63": [-2.49, 1.68, 2.48], "O62": [-3.8, 1.06, -0.13], "La20": [0.89, 2.8, -3.2], "O54": [0.13, -4.27, 0.89], "O190": [-1.36, 4.17, 0.59], "La3": [-2.59, 1.61, -3.52], "O85": [2.36, -3.08, -2.64]}, "end, those over 0.1 Å from the start": {"H196": [0.49, 1.27, -1.18], "O126": [1.45, 1.07, -1.05], "La31": [0.95, -1.35, -1.66], "La34": [-1.68, 1.95, 0.31], "La1": [2.22, 0.82, 1.16], "O64": [0.77, 2.55, 1.8], "O142": [-1.05, -2.69, -1.69], "La24": [-2.88, -2.17, -0.19], "O89": [-0.92, 1.87, -1.87], "O63": [-2.61, 1.7, 2.57], "O158": [1.34, 0.15, -3.85], "O62": [-3.87, 0.99, -0.03], "La20": [0.99, 2.72, -3.17], "O190": [-1.52, 4.25, 0.3], "La3": [-2.55, 1.48, -3.5], "O167": [4.35, 1.81, 0.86], "Si102": [-2.03, 2.2, 3.97], "O38": [-0.74, 3.2, 3.86], "O88": [3.45, 2.31, -3.06], "La15": [-4.84, 0.79, 2.1]}}, "other_routes_in_r²SCAN": ["Its top lies 0.01 eV over the given one's."], "run_times": ["r²SCAN relaxation in our DFT code (195 atoms): 94 s on 16 vCPUs (AMD EPYC).", "r²SCAN single point with a search for lower states in our DFT code, 6 runs (195 atoms): 114 to 1,958 s each on 16 vCPUs (AMD EPYC, AMD EPYC 9R45, Intel Xeon 6975P-C, Intel Xeon Platinum 8259CL, Intel Xeon Platinum 8488C).", "sketches of the reaction's routes from a model of springs: 2 s on 2 vCPUs (AMD EPYC).", "searches for saddles and their ends with a learned potential, and not DFT (195 atoms): 34 s on one shared H100.", "r²SCAN single point in our DFT code, 4 runs (195 atoms): 52 to 124 s each on 16 vCPUs (AMD EPYC, Intel Xeon).", "r²SCAN relaxation of a reaction's end in our DFT code, 8 runs (195 atoms): 91 to 447 s each on 16 vCPUs (AMD EPYC, Intel Xeon).", "r²SCAN elastic band in our DFT code, 2 runs (195 atoms): 754 to 1,262 s each on 16 vCPUs (AMD EPYC, Intel Xeon).", "HSE06 relaxation in our DFT code (195 atoms): 438 s on 16 vCPUs (AMD EPYC).", "HSE06 single point with a search for lower states in our DFT code (195 atoms): 28 s on one H200.", "HSE06 relaxation of a reaction's end in our DFT code, 2 runs (195 atoms): 941 to 1,316 s each on 16 vCPUs (AMD EPYC 9755, Intel Xeon).", "HSE06 elastic band in our DFT code (195 atoms): 6,365 s on 32 vCPUs (Intel Xeon).", "HSE06 single point with a search for lower states in our DFT code, 5 runs (195 atoms): 1,012 to 2,840 s each on 32 vCPUs (Intel Xeon).", "HISS single point with a search for lower states in our DFT code, 5 runs (195 atoms): 779 to 1,532 s each on 32 vCPUs (AMD EPYC, Intel Xeon).", "HISS single point with a search for lower states in our DFT code (195 atoms): 43 s on one H200.", "r²SCAN displacements of hydrogen in our DFT code, 3 runs (195 atoms): 242 to 387 s each on 16 vCPUs (AMD EPYC 9755, Intel Xeon 6975P-C, Intel Xeon Platinum 8488C)."]}